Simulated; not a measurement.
{"material": "amorphous SiO₂/largely crystalline HfO₂ with an oxide layer of 75% Eu and 25% Rb", "family": "dipole layers between amorphous silica and largely crystalline hafnia", "design": {"dopant": "Rb", "codopant": "Eu", "share": 75}, "added_cations_1e14_per_cm2": {"Eu": 5.44, "Rb": 1.81}, "method": "Learned potentials made this structure. NEP89 quenched the two films, and PET-MAD relaxed them, and then, with every mass set to 25 u, melted the middle of the stack at 5000 K, held it at 3200 K for 4.5 ps, cooled it to 1400 K in 9 ps and then to 100 K, and relaxed it. r²SCAN in VASP at 420 eV (PAW, Γ point, dipole correction) then relaxed it for up to 12 steps, towards 0.12 eV/Å. Atoms tagged 0 stayed where the potentials put them, and those tagged 2 moved as one body. A threshold shift is the vacuum step of a blank, which is the same stack with a layer of HfO₂, less this stack's. The learned potential is poor for open 4f shells, so it melted Y in place of Eu, and only the DFT relaxation tells the two apart. There Eu is trivalent, with its 4f electrons held in the core, so their levels are left out of the gap. Our DFT code has no PAW file of Eu, Gd or Yb with 4f in the core, so VASP calculated these cells. The undoped ones are our DFT code's.", "check_against_measurements": "This method missed its check: for six elements, differences between mean shifts were 0.32 V off, where 0.25 was allowed and predicting no change gives 0.44. That supports a large change's direction, and not its size. The other quantities are unchecked. No measured shift was compared for Eu. No measured shift was compared for Rb.", "limits": "There is no silicon channel, gate metal or fixed charge, and the layer was put at the interface by hand. The potentials have no explicit long-range electrostatics. PET-MAD's energies favour large dipoles more than r²SCAN's do, so it probably exaggerates differences between layers. The slab's free faces can set its gap. The melt's height is fixed by an assumed volume for each oxide, which the added thickness mostly repeats.", "note": "This is one small glass. Its step scatters from glass to glass by 0.6 to 1.2 V, depending on the layer, so only the mean of many is a prediction. A state's shares are of its weight inside VASP's PAW spheres, and another division would give other shares.", "zero_of_the_shifts": "The blank only adds HfO₂ to HfO₂, which should shift nothing, yet its vacuum step lies 0.26 ± 0.05 V from that of the stack with no layer, for an unknown cause. So the zero of these shifts is unsure by about that much, and those from the blank were mostly more negative than the measured ones.", "threshold_shift_of_all_cells_V": {"mean": -0.809, "standard_error": 0.083, "cells": 127, "mean_from_the_stack_with_no_layer": -0.547}, "r2SCAN": {"vacuum_step_hafnia_less_silica_eV": -0.545, "slab_gap_eV": 3.985, "highest_filled_state_shares": {"O": 0.9, "Si": 0.0, "Hf": 0.06, "Eu": 0.03, "Rb": 0.0}, "lowest_empty_state_shares": {"O": 0.25, "Si": 0.02, "Hf": 0.5, "Eu": 0.23, "Rb": 0.01}, "threshold_shift_V": -0.807, "largest_force_left_eV_per_angstrom": 0.734, "dopants": {"Eu": {"effective_coordination_number": 6.02, "oxygen_bond_angstrom": 2.35, "share_of_its_oxygens_on_Si": 0.24, "share_of_its_oxygens_on_Hf": 0.79}, "Rb": {"effective_coordination_number": 5.47, "oxygen_bond_angstrom": 2.903, "share_of_its_oxygens_on_Si": 0.33, "share_of_its_oxygens_on_Hf": 0.67}}, "Si_O_Si_bridges": 45, "oxygens_on_one_Si": 6, "O_O_bonds": 0}, "structure_from_the_learned_potentials": {"cell_angstrom": [10.5, 10.5, 29.0], "elements": "O O O O Si O O Si O Si O Si O O O O O Si Si O O Si Si Si O Si O O O Si O O O Si Si O O O Si O Si O O Si O Si O O Si O O O O O Si O O O O O O Si O Si Si O O O Si O O Si O O Hf O O O O O Hf O Hf Hf O O O Hf Hf O Hf Hf O O Hf Hf O O O O O O O O O Hf O O Hf Hf O O O O O O O Hf O O O Hf Hf Hf O Hf Hf O O O Hf O O O Hf O O O Hf O Hf O Hf O Eu O Rb O O O O Eu Eu Eu Eu Eu O O Rb O O O", "tags": "111010101100111010101010011111110101000001110000000000011001110011110001112212122212112122222111111122121221212212112121112111222212211221112122111111111111111111", "positions_angstrom": [[1.432, 7.06, 9.804], [7.757, 8.374, 9.616], [7.77, 6.094, 11.775], [5.884, 2.443, 5.523], [0.192, 0.07, 10.544], [0.564, 1.267, 5.438], [6.749, 1.327, 12.564], [8.22, 1.629, 8.323], [8.898, 6.095, 9.418], [4.04, 5.574, 10.481], [4.979, 0.571, 7.289], [3.121, 4.092, 7.706], [7.03, 9.074, 12.03], [0.433, 9.453, 9.422], [1.451, 7.494, 12.474], [8.508, 2.124, 5.284], [9.121, 10.392, 10.934], [9.2, 8.319, 5.9], [1.582, 8.453, 8.983], [8.0, 7.351, 5.294], [5.274, 0.358, 10.023], [5.835, 0.018, 8.542], [8.269, 8.98, 11.05], [1.862, 1.843, 8.8], [3.276, 1.653, 5.654], [4.352, 8.073, 8.914], [8.012, 2.065, 9.958], [3.544, 4.865, 9.105], [0.023, 5.558, 11.431], [1.415, 6.403, 11.284], [5.57, 2.731, 10.586], [3.08, 9.018, 9.275], [7.012, 6.582, 7.572], [9.16, 6.336, 11.003], [3.934, 6.487, 6.193], [5.278, 5.11, 11.41], [9.583, 1.3, 7.52], [5.411, 6.386, 5.499], [4.66, 1.943, 6.473], [0.157, 7.94, 5.251], [6.974, 6.236, 5.97], [1.133, 10.238, 11.817], [3.166, 1.998, 9.714], [7.004, 2.324, 11.273], [1.915, 0.639, 7.709], [9.534, 1.0, 5.917], [1.792, 3.168, 7.838], [2.84, 7.321, 5.334], [8.152, 7.243, 8.532], [7.395, 0.229, 8.135], [2.162, 9.77, 5.448], [4.149, 7.168, 7.635], [7.429, 4.682, 5.652], [3.195, 5.057, 6.418], [1.643, 8.293, 5.831], [3.979, 1.182, 12.114], [4.512, 7.106, 10.194], [9.048, 9.944, 5.649], [7.467, 2.858, 7.565], [9.436, 7.883, 11.445], [6.262, 5.42, 13.866], [6.62, 5.139, 12.302], [4.41, 3.12, 7.562], [1.981, 0.748, 6.063], [4.4, 1.619, 10.654], [0.652, 1.504, 9.876], [5.615, 8.934, 8.502], [0.13, 9.049, 13.975], [7.337, 3.072, 5.957], [9.196, 7.953, 7.503], [1.437, 8.235, 7.428], [1.371, 9.09, 12.982], [3.057, 1.172, 18.537], [0.644, 0.568, 19.165], [2.48, 0.59, 23.321], [0.727, 6.988, 23.745], [4.214, 8.796, 20.021], [2.483, 9.836, 21.737], [7.774, 3.305, 20.066], [5.98, 9.844, 21.733], [9.479, 0.591, 23.319], [5.98, 7.316, 21.934], [9.542, 4.588, 19.589], [5.98, 0.593, 23.317], [6.303, 7.59, 17.331], [9.548, 4.865, 14.239], [5.98, 2.066, 21.927], [10.068, 3.997, 15.876], [7.731, 8.43, 22.217], [7.73, 4.548, 23.69], [5.98, 5.843, 23.322], [0.731, 3.176, 22.219], [4.231, 4.547, 23.694], [2.626, 6.152, 17.836], [4.285, 1.988, 16.955], [1.074, 7.463, 17.99], [9.897, 5.831, 16.855], [0.892, 8.606, 19.976], [0.616, 2.243, 16.284], [4.2, 6.646, 15.608], [0.73, 4.546, 23.69], [9.48, 7.312, 21.924], [9.564, 3.302, 18.018], [7.733, 6.99, 23.744], [5.856, 3.144, 18.071], [7.731, 3.18, 22.216], [2.48, 7.309, 21.931], [7.812, 5.612, 18.872], [4.229, 8.428, 22.221], [8.362, 6.995, 17.458], [7.73, 9.798, 23.692], [0.728, 9.795, 23.688], [0.441, 5.969, 19.367], [2.48, 2.059, 21.929], [4.96, 6.031, 19.458], [4.265, 3.491, 20.17], [4.228, 6.989, 23.749], [5.77, 7.8, 19.314], [9.481, 2.062, 21.929], [1.356, 7.648, 15.98], [7.58, 8.349, 19.96], [2.437, 9.985, 19.551], [4.229, 3.179, 22.219], [7.655, 2.325, 17.631], [5.482, 8.854, 14.606], [1.167, 2.206, 18.192], [2.48, 5.839, 23.322], [5.979, 4.594, 21.735], [4.229, 1.739, 23.745], [4.231, 9.797, 23.694], [3.081, 5.048, 16.197], [7.729, 1.74, 23.742], [9.478, 9.839, 21.734], [2.76, 3.54, 17.655], [6.006, 4.336, 19.662], [9.481, 4.589, 21.733], [0.73, 1.737, 23.748], [8.163, 0.576, 18.164], [6.08, 7.129, 15.181], [0.825, 3.377, 19.953], [9.48, 5.842, 23.316], [4.391, 3.523, 15.52], [0.731, 8.425, 22.216], [2.482, 4.588, 21.738], [9.337, 9.833, 19.468], [3.565, 0.574, 15.863], [1.995, 1.99, 13.811], [8.176, 3.078, 15.788], [1.441, 4.836, 15.239], [8.116, 7.269, 15.455], [2.723, 5.469, 11.443], [2.618, 4.878, 19.573], [5.259, 10.016, 12.758], [6.418, 2.968, 14.533], [10.372, 6.833, 14.62], [3.212, 8.903, 15.71], [6.192, 1.538, 16.184], [9.658, 8.399, 17.812], [8.631, 10.277, 15.29], [7.317, 3.654, 12.227], [2.495, 8.946, 17.883], [2.855, 9.378, 13.564]]}, "structure_after_r2SCAN": {"cell_angstrom": [10.5, 10.5, 29.0], "elements": "O O O O Si O O Si O Si O Si O O O O O Si Si O O Si Si Si O Si O O O Si O O O Si Si O O O Si O Si O O Si O Si O O Si O O O O O Si O O O O O O Si O Si Si O O O Si O O Si O O Hf O O O O O Hf O Hf Hf O O O Hf Hf O Hf Hf O O Hf Hf O O O O O O O O O Hf O O Hf Hf O O O O O O O Hf O O O Hf Hf Hf O Hf Hf O O O Hf O O O Hf O O O Hf O Hf O Hf O Eu O Rb O O O O Eu Eu Eu Eu Eu O O Rb O O O", "tags": "111010101100111010101010011111110101000001110000000000011001110011110001112212122212112122222111111122121221212212112121112111222212211221112122111111111111111111", "positions_angstrom": [[1.369, 6.932, 9.686], [7.786, 8.374, 9.651], [7.602, 6.307, 11.568], [5.884, 2.443, 5.523], [0.24, 0.029, 10.552], [0.564, 1.267, 5.438], [7.026, 1.564, 12.513], [8.22, 1.629, 8.323], [8.965, 6.124, 9.401], [4.021, 5.514, 10.494], [4.979, 0.571, 7.289], [3.121, 4.092, 7.706], [7.091, 9.255, 12.125], [0.452, 9.395, 9.447], [1.523, 7.466, 12.299], [8.508, 2.124, 5.284], [9.174, 10.416, 10.94], [9.2, 8.319, 5.9], [1.581, 8.386, 8.982], [8.0, 7.351, 5.294], [5.295, 0.392, 9.992], [5.835, 0.018, 8.542], [8.255, 9.043, 11.092], [1.862, 1.843, 8.8], [3.276, 1.653, 5.654], [4.372, 8.029, 8.95], [8.162, 2.087, 9.904], [3.557, 4.844, 9.094], [-0.064, 5.596, 11.514], [1.376, 6.328, 11.181], [5.686, 2.755, 10.442], [3.069, 8.925, 9.337], [7.012, 6.582, 7.572], [9.107, 6.426, 10.997], [3.934, 6.487, 6.193], [5.18, 5.03, 11.517], [9.583, 1.3, 7.52], [5.411, 6.386, 5.499], [4.66, 1.943, 6.473], [0.157, 7.94, 5.251], [6.974, 6.236, 5.97], [1.191, 10.184, 11.822], [3.184, 1.994, 9.712], [7.134, 2.44, 11.141], [1.915, 0.639, 7.709], [9.534, 1.0, 5.917], [1.792, 3.168, 7.838], [2.84, 7.321, 5.334], [8.152, 7.243, 8.532], [7.395, 0.229, 8.135], [2.162, 9.77, 5.448], [4.149, 7.168, 7.635], [7.429, 4.682, 5.652], [3.195, 5.057, 6.418], [1.643, 8.293, 5.831], [4.143, 1.357, 12.118], [4.548, 7.018, 10.193], [9.048, 9.944, 5.649], [7.467, 2.858, 7.565], [9.435, 7.936, 11.522], [6.614, 5.348, 13.782], [6.642, 5.194, 12.177], [4.41, 3.12, 7.562], [1.981, 0.748, 6.063], [4.483, 1.665, 10.618], [0.683, 1.475, 9.894], [5.61, 8.927, 8.535], [0.962, 8.953, 14.254], [7.337, 3.072, 5.957], [9.196, 7.953, 7.503], [1.437, 8.235, 7.428], [1.762, 9.019, 12.857], [3.7, 0.737, 18.05], [1.356, 0.169, 18.952], [3.159, 0.109, 22.998], [1.406, 6.507, 23.423], [4.834, 8.342, 19.707], [3.162, 9.355, 21.414], [8.414, 2.804, 19.75], [6.66, 9.363, 21.411], [10.158, 0.11, 22.996], [6.659, 6.836, 21.612], [10.172, 4.137, 19.3], [6.659, 0.112, 22.995], [6.81, 7.105, 17.224], [9.541, 4.376, 14.258], [6.659, 1.586, 21.605], [10.577, 3.519, 15.745], [8.41, 7.949, 21.894], [8.41, 4.067, 23.368], [6.658, 5.362, 23.0], [1.41, 2.695, 21.896], [4.91, 4.066, 23.371], [3.278, 5.8, 17.57], [4.867, 1.746, 16.443], [1.668, 7.008, 17.794], [10.297, 5.358, 16.688], [1.595, 8.161, 19.684], [1.272, 1.839, 16.045], [4.557, 6.406, 15.282], [1.409, 4.065, 23.368], [10.16, 6.831, 21.602], [10.12, 2.853, 17.737], [8.412, 6.509, 23.422], [6.542, 2.884, 17.628], [8.41, 2.699, 21.894], [3.159, 6.828, 21.608], [8.407, 5.194, 18.711], [4.908, 7.947, 21.898], [8.899, 6.635, 17.322], [8.409, 9.317, 23.37], [1.408, 9.315, 23.365], [1.062, 5.521, 19.102], [3.159, 1.578, 21.607], [5.567, 5.543, 19.269], [4.975, 2.947, 19.842], [4.907, 6.508, 23.426], [6.402, 7.3, 19.187], [10.16, 1.581, 21.607], [1.867, 6.921, 15.767], [8.283, 7.853, 19.632], [3.095, 9.571, 19.222], [4.908, 2.698, 21.896], [8.242, 1.826, 17.335], [5.843, 8.662, 14.722], [1.879, 1.772, 17.897], [3.158, 5.358, 23.0], [6.658, 4.114, 21.413], [4.908, 1.258, 23.422], [4.91, 9.316, 23.372], [3.48, 4.787, 15.842], [8.408, 1.26, 23.42], [10.156, 9.359, 21.412], [3.321, 3.205, 17.29], [6.676, 3.871, 19.345], [10.16, 4.108, 21.41], [1.409, 1.256, 23.426], [8.597, 0.054, 17.857], [6.464, 6.948, 15.172], [1.446, 2.927, 19.639], [10.159, 5.361, 22.994], [4.948, 3.402, 15.227], [1.41, 7.944, 21.894], [3.161, 4.107, 21.415], [9.981, 9.465, 19.156], [4.194, 0.383, 15.233], [1.962, 2.067, 13.289], [8.99, 2.247, 15.531], [1.787, 4.392, 14.894], [8.575, 6.997, 15.332], [2.639, 5.346, 11.369], [3.343, 4.442, 19.265], [5.421, 10.366, 13.223], [7.312, 3.067, 14.324], [10.697, 6.416, 14.441], [3.446, 8.563, 15.328], [6.72, 1.261, 15.757], [10.309, 7.957, 17.54], [8.94, 9.912, 14.83], [7.534, 3.855, 11.877], [2.994, 8.573, 17.54], [3.35, 9.184, 13.083]]}, "run_times": ["melt and quench of 2 cells with the learned potential PET-MAD, 64 runs (162 atoms): 2,958 to 5,435 s each on 4 vCPUs (AMD EPYC, Intel Xeon).", "r²SCAN relaxation in VASP, 127 runs (162 atoms): 1,085 to 6,194 s each on 16 vCPUs (AMD EPYC, Intel Xeon).", "HSE06 single point in VASP, 4 runs (162 atoms): 1,265 to 1,934 s each on 16 vCPUs (AMD EPYC, Intel Xeon)."]}